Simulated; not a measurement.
{"formula": "Pt8SiB2", "space_group": "C2/m", "property": "relaxed structure and formation energy", "method": {"name": "r²SCAN", "program": "our DFT code", "known_error": "On alloys and other crystals with few anions or none in our tests, it missed measured formation enthalpies by 0.05 eV per atom and volumes by 1.5% on average. Its competing phases and elements may have used any of our builds. Put on one zero, their energies agreed within 0.13 meV per atom in nine of ten, but about one magnetic run in fifty ended in another state."}, "notes": ["A learned potential took the relaxation's first steps, and DFT finished it. No distortion of lower symmetry was looked for, except any that an order of spins or orbitals brings, so the crystal may be unstable against one.", "The values with spin–orbit coupling rest on a further run, with no atom moved. All the others leave it out. In our tests on six compounds, our DFT code and VASP differed by 0.01 eV per atom on average in the coupling's effect on the formation energy.", "The hull is built from a list of measured and predicted phases of these elements, in the same method. Most of those were relaxed by a learned potential and then loosely by DFT, which in a few left the potential's cell as it was.", "In our tests the cohesive energies of 22 transition metals missed by 0.4 eV per atom on average, and a compound carries its elements' errors in proportion.", "The states at the Fermi level are averaged over about 0.1 eV.", "A label such as Pt1 counts that element's sites, in the structure's order.", "Our list of phases has no other structure of this formula, so none was compared."], "structure": {"cell": {"a": 15.052, "b": 3.496, "c": 5.961, "beta": 94.26}, "sites": [["Pt", "4i", 0.0646, 0, 0.6561], ["Pt", "4i", 0.1808, 0, 0.0315], ["Pt", "4i", 0.3032, 0, 0.3976], ["Pt", "4i", 0.4312, 0, 0.7611], ["Si", "2a", 0, 0, 0], ["B", "4i", 0.2807, 0, 0.7522]], "relaxed_in": "r²SCAN", "before_relaxation": {"source": "a calculated one from the Alexandria database", "space_group": "C2/m", "cell": {"a": 15.377, "b": 3.462, "c": 6.021, "beta": 94.58}, "sites": [["Pt", "4i", 0.0643, 0, 0.6568], ["Pt", "4i", 0.1804, 0, 0.0303], ["Pt", "4i", 0.3026, 0, 0.395], ["Pt", "4i", 0.4303, 0, 0.7561], ["Si", "2a", 0, 0, 0], ["B", "4i", 0.2815, 0, 0.7512]]}}, "values": {"formation_energy_eV_per_atom": -0.314, "energy_above_hull_meV_per_atom": 74, "cohesive_energy_eV_per_atom": 6.0, "band_gap_eV": 0.0, "states_at_fermi_level_per_eV_per_atom": 0.34, "unenhanced_sommerfeld_coefficient_mJ_per_K2_per_mol_of_atoms": 0.8, "density_g_per_cm3": 17.1, "volume_Å3_per_atom": 14.22, "magnetic_order": "none", "formation_energy_with_spin_orbit_eV_per_atom": -0.277, "band_gap_with_spin_orbit_eV": 0.0, "states_at_fermi_level_with_spin_orbit_per_eV_per_atom": 0.35, "dimensions_of_bonding": 3, "is_polar": false, "nearest_neighbours_Å": {"Pt–B": 2.17, "Pt–Si": 2.33}, "neighbours": {"Pt1": "1 Si at 2.33 Å and 6 Pt at 2.59 to 2.77 Å", "Pt2": "3 B (2 at 2.22 and 1 at 2.32 Å), 1 Si at 2.71 Å and 6 Pt at 2.74 to 2.78 Å", "Pt3": "3 B (1 at 2.17 and 2 at 2.30 Å) and 6 Pt at 2.69 to 2.79 Å", "Pt4": "1 B at 2.26 Å, 2 Si at 2.44 Å and 5 Pt (2 at 2.77, 2 at 2.78 and 1 at 2.79 Å)", "Si": "8 Pt (2 at 2.33, 4 at 2.44 and 2 at 2.71 Å)", "B": "7 Pt at 2.17 to 2.32 Å"}, "shortest_distances_of_other_pairs_Å": {"Si–Si": 3.5}, "lowest_mixture_of_other_formulas": [{"formula": "Pt3B", "space_group": "P222_1", "share_of_atoms": 0.545, "formation_energy_eV_per_atom": -0.238, "structure_is_by_analogy": true}, {"formula": "Pt5Si2", "space_group": "I4/m", "share_of_atoms": 0.318, "formation_energy_eV_per_atom": -0.69, "structure_is_from": "our own calculations"}, {"formula": "Pt2B", "space_group": "Pnnm", "share_of_atoms": 0.136, "formation_energy_eV_per_atom": -0.285, "structure_is_by_analogy": true}], "energy_above_that_mixture_meV_per_atom": 74}, "notes_on_the_results": {"notes": ["The formation energy is relative to fcc Pt, diamond Si and α-rhombohedral B.", "No lower state came from starting with parallel spins."]}, "run_times": {"relaxation_and_ground_state": ["The learned potential PET-MAD, first guess at the structure, which DFT may not use (11 atoms): 12 s on 4 vCPUs (AMD EPYC).", "Our DFT code, r²SCAN single point, 2 runs (11 atoms): 9 s (200 k-points, light settings) and 15 s (60 k-points, spin-polarised) on 4 vCPUs (AMD EPYC).", "Our DFT code, r²SCAN single point, 3 runs (11 atoms): from 8 s to 9 s (both of those: 200 k-points, spin-polarised, light settings) on 16 vCPUs (AMD EPYC), summing to 26 s.", "Our DFT code, r²SCAN relaxation (11 atoms, 240 k-points, 7 steps): 12 s on 16 vCPUs (AMD EPYC).", "Our DFT code, r²SCAN single point with band energies (11 atoms, 288 k-points, bands at 404 k-points): 21 s on 16 vCPUs (AMD EPYC).", "Our DFT code, r²SCAN single point with density of states (11 atoms, 120 k-points, 960-point k-mesh for the density of states): 17 s on 16 vCPUs (AMD EPYC).", "Our DFT code, r²SCAN+SOC single point with density of states (11 atoms, 120 k-points, 960-point k-mesh for the density of states): 34 s on 16 vCPUs (AMD EPYC).", "Together these used 32 vCPU-minutes."]}}